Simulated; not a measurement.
{"formula": "Zn2P2S6", "space_group": "C2/m", "property": "a calculation that gave no result", "of": {"calculation": "the vibrations' shifts with pressure"}, "method": {"name": "the vibrations' shifts with pressure, for the crystal as relaxed in r²SCAN+rVV10", "program": "dft"}, "notes": ["The remaining notes are on the crystal's structure and ground state.", "The gap in r²SCAN+rVV10 is typically 20 to 30% too narrow, by our tests."], "structure": {"cell": {"a": 5.946, "b": 10.297, "c": 6.758, "beta": 106.93}, "sites": [["Zn", "4g", 0, 0.1674, 0], ["P", "4i", 0.4434, 0, 0.8303], ["S", "4i", 0.2505, 0, 0.2462], ["S", "8j", 0.2474, 0.3345, 0.2474]], "relaxed_in": "r²SCAN+rVV10", "starting_structure": "a calculated one from the Materials Project"}, "ground_state": {"method": "r²SCAN+rVV10", "program": "dft", "energy_above_hull_meV_per_atom": 0, "magnetic_order": "none"}, "notes_on_the_results": {"notes": ["It stopped with an error."]}, "run_times": {"this_calculation": ["r²SCAN+rVV10 relaxation in a fixed cell, 7 runs (10 atoms, 192 k-points): from 5 s (1 step) to 28 s (5 steps) on 16 vCPUs (AMD EPYC), summing to 86 s.", "The DFT code, check of an input that wasn't run, unfinished: 1 s on 16 vCPUs (AMD EPYC).", "r²SCAN+rVV10 finite-difference Γ-point phonons with their ground state (10 atoms, 84 k-points): 46 s on 16 vCPUs (AMD EPYC).", "r²SCAN+rVV10 finite-difference Γ-point phonons with their ground state (10 atoms, 84 k-points): 46 s on 16 vCPUs (AMD EPYC).", "Together these used 48 vCPU-minutes."]}}